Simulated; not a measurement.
{"series": "O2* → 2 O* on Rh(211)", "what_changes": "the layer that covers the face", "about": "These values are gathered from the members' own records, and the series may have further members that aren't given here. A pair of members is compared in the methods that have both. The methods disagree on it if two put it in opposite orders, each by more than any stated margin, and it's otherwise too close to tell if one is within that margin. Signs are counted likewise. A percentage is null where the mean size is within the margin. Agreement between methods doesn't show that they're right.", "quantities": [{"quantity": "the top above the free molecule, in eV", "methods_and_checks": ["Plane-wave PAW DFT. rev-vdW-DF2 made the structures and vibrations, from starts that learned potentials proposed, and r²SCAN+rVV10, optB88-vdW and RPBE are single points on those structures. optB88-vdW is close kin to rev-vdW-DF2, so their agreement shows little. RPBE has no dispersion, so it binds large fragments too weakly, to the slab and to each other. A star marks what is adsorbed. Energies are electronic, with no zero-point energy unless they say so. PET-MAD ran with D3 dispersion. A covered cell keeps its whole layer, and no barrier to getting through that is counted. Against 15 barriers of small molecules on Ru, Rh, Ir and NiAl, derived from measurements (three are those of functionals that match molecular beams, one of them RPBE), the mean absolute error was 0.41 eV (46% of the mean size) in rev-vdW-DF2, 0.50 (55%) in r²SCAN+rVV10, 0.35 (39%) in optB88-vdW and 0.16 (18%) in RPBE. On average rev-vdW-DF2 put the 7 from the gas 0.56 eV (77%) too low, the 5 splittings on the surface 0.29 eV (31%) too low and the 3 recombinations 0.28 eV (22%) too high. In rev-vdW-DF2, 29 differences between them of over 0.2 eV (0.87 on average) were 58% off, and 86% had the right sign. So rev-vdW-DF2 missed our pass mark (0.2 eV and 25%, with differences under 50% off and 85% right in sign). RPBE met it. Trends between faces are barely tested. No measured case had a halogen, a precursor or a large ligand, or was on Mo or a silicide. That check is of clean faces. Among spectators only two values were checked, water's binding among O on Ru and CO's barrier to burning among O on Rh (with 0.44 of a layer, against the measured 0.5), and the mean absolute error was 0.18 eV (20% of the mean size) in rev-vdW-DF2, 0.33 (37%) in r²SCAN+rVV10, 0.18 (21%) in optB88-vdW and 0.27 (30%) in RPBE. These are too few for a pass."], "members": [{"member": "none", "rev-vdW-DF2": -1.99, "r²SCAN+rVV10": -1.82, "optB88-vdW": -2.04, "RPBE": -1.42}, {"member": "(Cp)*, 3 in the cell, or 1.7 a nm² (Cp is cyclopentadienyl, C5H5)", "note": "Its own record lists doubts.", "rev-vdW-DF2": -2.19, "r²SCAN+rVV10": -2.03, "optB88-vdW": -2.25, "RPBE": -1.55}, {"member": "(EtCp)*, 3 in the cell, or 1.7 a nm² (EtCp is ethylcyclopentadienyl, C7H9)", "note": "Its own record lists doubts.", "rev-vdW-DF2": -2.18, "r²SCAN+rVV10": -2.03, "optB88-vdW": -2.26, "RPBE": -1.57}, {"member": "(MeCp)*, 3 in the cell, or 1.7 a nm² (MeCp is methylcyclopentadienyl, C6H7)", "note": "Its own record lists doubts. ", "rev-vdW-DF2": -2.19, "r²SCAN+rVV10": -2.05, "optB88-vdW": -2.26, "RPBE": -1.47}, {"member": "acac*, 3 in the cell, or 1.7 a nm² (acac is acetylacetonate, C5H7O2)", "note": "Its own record lists doubts.", "rev-vdW-DF2": -2.08, "r²SCAN+rVV10": -1.91, "optB88-vdW": -2.15, "RPBE": -1.47}, {"member": "hfac*, 3 in the cell, or 1.7 a nm² (hfac is hexafluoroacetylacetonate, C5HO2F6)", "note": "Its own record lists doubts. ", "rev-vdW-DF2": -1.8, "r²SCAN+rVV10": -1.61, "optB88-vdW": -1.86, "RPBE": -1.03}, {"member": "CH2CHCH2*, 3 in the cell, or 2.8 a nm²", "note": "Its own record lists doubts.", "rev-vdW-DF2": -1.66, "r²SCAN+rVV10": -1.5, "optB88-vdW": -1.76, "RPBE": -0.76}, {"member": "Cl*, 6 in the cell, or 5.6 a nm²", "note": "The saddle's mode hardly changes the reacting O–O distance, so it's mainly another motion, such as a turn, a slide or an approach to the slab. Its own record lists doubts.", "rev-vdW-DF2": -0.96, "r²SCAN+rVV10": -1.01, "optB88-vdW": -0.92, "RPBE": 0.16}, {"member": "O*, 8 in the cell, or 7.5 a nm²", "note": "On the lowest proposed path DFT found no saddle, and its start relaxed straight to the products. Its own record lists doubts. ", "rev-vdW-DF2": -1.22, "r²SCAN+rVV10": -1.18, "optB88-vdW": -1.2, "RPBE": -0.28}, {"member": "O*, 18 in the cell, or 16.9 a nm²", "note": "Its own record lists doubts. ", "r²SCAN+rVV10": -1.64, "optB88-vdW": -1.6, "RPBE": 0.35}]}]}